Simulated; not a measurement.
{"formula": "Cu5Si", "space_group": "Amm2", "property": "relaxed structure and formation energy", "method": {"name": "r²SCAN", "program": "dft", "known_error": "On alloys and other crystals with few anions or none in our tests, it missed measured formation enthalpies by 0.05 eV per atom and volumes by 1.5% on average. Its competing phases and elements may have used any of our builds. Put on one zero, their energies agreed within 0.13 meV per atom in nine of ten, but about one magnetic run in fifty ended in another state."}, "notes": ["The hull is built from a list of measured and predicted phases of these elements, in the same method. Most of those were relaxed by a learned potential and then loosely by DFT, which in a few left the potential's cell as it was.", "In our tests the cohesive energies of 22 transition metals missed by 0.4 eV per atom on average, and a compound carries its elements' errors in proportion.", "The states at the Fermi level are averaged over about 0.1 eV.", "A label such as Cu1 counts that element's sites, in the structure's order.", "The formation energy is relative to fcc Cu and diamond Si."], "caution": "Some of these results are doubtful; see the notes after them.", "structure": {"cell": {"a": 4.103, "b": 2.64, "c": 12.855}, "sites": [["Cu", "2a", 0, 0, 0], ["Cu", "2a", 0, 0, 0.3303], ["Cu", "2a", 0, 0, 0.6649], ["Cu", "2b", 0.5, 0, 0.1188], ["Cu", "2b", 0.5, 0, 0.448], ["Si", "2b", 0.5, 0, 0.7841]], "relaxed_in": "r²SCAN", "before_relaxation": {"source": "a calculated one from the Alexandria database", "space_group": "Amm2", "cell": {"a": 4.077, "b": 2.826, "c": 12.596}, "sites": [["Cu", "2a", 0, 0, 0], ["Cu", "2a", 0, 0, 0.33], ["Cu", "2a", 0, 0, 0.6645], ["Cu", "2b", 0.5, 0, 0.1305], ["Cu", "2b", 0.5, 0, 0.4591], ["Si", "2b", 0.5, 0, 0.796]]}}, "values": {"formation_energy_eV_per_atom": -0.002, "energy_above_hull_meV_per_atom": 66, "cohesive_energy_eV_per_atom": 4.02, "band_gap_eV": 0.0, "states_at_fermi_level_per_eV_per_atom": 0.26, "unenhanced_sommerfeld_coefficient_mJ_per_K2_per_mol_of_atoms": 0.6, "density_g_per_cm3": 8.25, "volume_Å3_per_atom": 11.6, "magnetic_order": "none", "dimensions_of_bonding": 3, "is_polar": true, "nearest_neighbours_Å": {"Cu–Si": 2.49, "Cu–Cu": 2.5}, "neighbours": {"Cu1": "12 Cu at 2.50 to 2.64 Å [anticuboctahedron]", "Cu2": "8 Cu (2 at 2.50, 4 at 2.55 and 2 at 2.64 Å) and 4 Si at 2.51 Å [anticuboctahedron]", "Cu3": "10 Cu (4 at 2.50, 4 at 2.51 and 2 at 2.64 Å) and 2 Si at 2.56 Å [anticuboctahedron]", "Cu4": "2 Si at 2.50 Å and 10 Cu (4 at 2.51, 4 at 2.56 and 2 at 2.64 Å) [anticuboctahedron]", "Cu5": "2 Si at 2.49 Å and 10 Cu at 2.53 to 2.64 Å [anticuboctahedron]", "Si": "10 Cu at 2.49 to 2.56 Å and 2 Si at 2.64 Å [anticuboctahedron]"}, "lowest_mixture_of_other_formulas": [{"formula": "Cu4Si", "space_group": "P2_13", "share_of_atoms": 0.833, "formation_energy_eV_per_atom": -0.081, "structure_is_from": "our own calculations"}, {"formula": "Cu", "share_of_atoms": 0.167}], "energy_above_that_mixture_meV_per_atom": 66}, "measured": ["Measured on Cu5Si (cubic, P4332): density 7.9 g/cm³.", "Measured on Cu5Si (γ, β-Mn type, P4132): density 7.94 g/cm³."], "notes_on_the_results": {"notes": ["DFT reaches this structure both by itself and after a learned potential has taken the relaxation's first steps. No distortion of lower symmetry was looked for, except any that an order of spins or orbitals brings, so the crystal may be unstable against one.", "Another structure of this formula, one from Alexandria in space group P-62m, lies 51 meV per atom below the crystal. That structure has a formation energy of −0.053 eV per atom and 11.5 Å³ per atom, and is listed with 6 atoms in its primitive cell. On its own mesh of k-points, that structure's gap is zero in r²SCAN.", "No lower state came from starting with parallel spins."]}, "run_times": {"relaxation_and_ground_state": ["The learned potential PET-MAD, first guess at the structure, which DFT may not use (6 atoms): 10 s on 4 vCPUs (Intel Xeon).", "r²SCAN single point, 6 runs (6 atoms): from 10 s (450 k-points, light settings) to 22 s (1,260 k-points) on 4 vCPUs (AMD EPYC), summing to 88 s.", "r²SCAN relaxation, 2 runs (6 atoms): 17 s (240 k-points, 6 steps) and 34 s (560 k-points, 7 steps) on 4 vCPUs (AMD EPYC).", "r²SCAN single point with band energies (6 atoms, 630 k-points, bands at 490 k-points): 15 s on 16 vCPUs (AMD EPYC).", "Together these used 14 vCPU-minutes."]}}